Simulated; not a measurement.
{"formula": "RbLuMgSe3", "space_group": "Cmcm", "property": "relaxed structure and formation energy", "method": {"name": "r²SCAN+rVV10", "program": "dft"}, "notes": ["A learned potential took the relaxation's first steps, and DFT finished it. No distortion of lower symmetry was looked for, except any that an order of spins or orbitals brings, so the crystal may be unstable against one.", "The hull is built from a list of measured and predicted phases of these elements, in the same method. Most of those were relaxed by a learned potential and then loosely by DFT, which in a few left the potential's cell as it was.", "A label such as Se1 counts that element's sites, in the structure's order.", "The formation energy is relative to bcc Rb, hcp Lu (ferromagnetic in r²SCAN+rVV10, unlike the real metal; the moments lower that metal by about 25 meV per Lu atom), hcp Mg and trigonal Se.", "Our list of phases has no other structure of this formula, so none was compared.", "The gap in r²SCAN+rVV10 is typically 20 to 30% too narrow, by our tests."], "values": {"formation_energy_eV_per_atom": -1.767, "energy_above_hull_meV_per_atom": 38, "cohesive_energy_eV_per_atom": 4.32, "band_gap_eV": 2.84, "gap_is_direct": false, "least_direct_gap_eV": 2.95, "density_g_per_cm3": 5.08, "volume_Å3_per_atom": 28.42, "magnetic_order": "none", "dimensions_of_bonding": 3, "is_polar": false, "nearest_neighbours_Å": {"Mg–Se": 2.51, "Lu–Se": 2.84, "Rb–Se": 3.44}, "neighbours": {"Rb": "8 Se (2 at 3.44, 4 at 3.64 and 2 at 3.73 Å)", "Lu": "6 Se (4 at 2.84 and 2 at 2.87 Å) [LuSe₆ octahedron, angles 86 to 94°]", "Mg": "4 Se (2 at 2.51 and 2 at 2.56 Å) [MgSe₄ tetrahedron, angles 107 to 120°]", "Se1": "2 Mg at 2.56 Å (108° apart), 2 Lu at 2.87 Å and 2 Rb at 3.44 Å", "Se2": "1 Mg at 2.51 Å, 2 Lu at 2.84 Å and 3 Rb (2 at 3.64 and 1 at 3.73 Å)"}, "shortest_distances_of_other_pairs_Å": {"Lu–Mg": 3.48, "Rb–Mg": 3.9}, "lowest_mixture_of_other_formulas": [{"formula": "RbLuSe2", "space_group": "R-3m", "share_of_atoms": 0.667, "formation_energy_eV_per_atom": -1.97, "structure_is_from": "the Materials Project"}, {"formula": "MgSe", "space_group": "Fm-3m", "share_of_atoms": 0.333, "formation_energy_eV_per_atom": -1.473, "structure_is_from": "the Materials Project"}], "energy_above_that_mixture_meV_per_atom": 38}, "structure": {"cell": {"a": 4.151, "b": 15.085, "c": 10.892}, "sites": [["Rb", "4c", 0, 0.2586, 0.25], ["Lu", "4a", 0, 0, 0], ["Mg", "4c", 0, 0.5398, 0.25], ["Se", "4c", 0, 0.9405, 0.25], ["Se", "8f", 0, 0.3773, 0.5505]], "relaxed_in": "r²SCAN+rVV10", "before_relaxation": {"source": "a calculated one from the Open Quantum Materials Database", "space_group": "Cmcm", "cell": {"a": 4.189, "b": 15.534, "c": 10.955}, "sites": [["Rb", "4c", 0, 0.255, 0.25], ["Lu", "4a", 0, 0, 0], ["Mg", "4c", 0, 0.535, 0.25], ["Se", "4c", 0, 0.9379, 0.25], ["Se", "8f", 0, 0.381, 0.5522]]}}, "notes_on_the_results": {"notes": ["Through its 6 Se, Lu shares edges with 2 Lu and 4 Mg, and corners with 2 Lu (Lu–Se–Lu 144°). Through its 4 Se, Mg shares edges with 4 Lu, and corners with 2 Mg (Mg–Se–Mg 108°). That count leaves out Rb.", "No moments survive from a start with parallel spins.", "The band gap is indirect, from Γ to the zone-boundary point k = (0, 1, 0). The least direct gap lies at the zone-boundary point k = (0, 1, 0). Here k is in the reciprocal axes of the conventional cell."], "on_the_method": {"known_error": "On compounds with a large volume per atom in our tests, it missed measured formation enthalpies by 0.06 eV per atom and volumes by 1.7% on average. Its competing phases and elements may have used any of our builds. Put on one zero, their energies agreed within 0.13 meV per atom in nine of ten, but about one magnetic run in fifty ended in another state."}}, "run_times": {"relaxation_and_ground_state": ["The learned potential PET-MAD, first guess at the structure, which DFT may not use (12 atoms): 11 s on 4 vCPUs (AMD EPYC).", "r²SCAN+rVV10 single point, 2 runs (12 atoms): 25 s (120 k-points) and 28 s (48 k-points, spin-polarised) on 4 vCPUs (Intel Xeon).", "r²SCAN+rVV10 relaxation (12 atoms, 48 k-points, 6 steps): 13 s on 16 vCPUs (Intel Xeon).", "r²SCAN+rVV10 single point with band energies (12 atoms, 48 k-points, bands at 52 k-points): 13 s on 16 vCPUs (Intel Xeon).", "r²SCAN+rVV10 single point with band energies (12 atoms, 48 k-points, bands at 8 k-points): 24 s on 4 vCPUs (Intel Xeon).", "Together these used 13 vCPU-minutes."]}}